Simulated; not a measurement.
{"formula": "C4H22Cl3O10Pr", "space_group": "P-1", "property": "relaxed structure and formation energy", "method": {"name": "r²SCAN+rVV10", "program": "our DFT code", "known_error": "On molecular and organic crystals with hydrogen in our tests, none with a Hubbard U, it put 14 formation energies 0.1 eV per atom below their measured enthalpies, and made volumes 5% too small, on average. Its competing phases and elements may have used any of our builds. Put on one zero, their energies agreed within 0.13 meV per atom in nine of ten, but about one magnetic run in fifty ended in another state."}, "notes": ["The hull is built from a list of measured and predicted phases of these elements, in the same method. Most of those were relaxed by a learned potential and then loosely by DFT, which in a few left the potential's cell as it was.", "The formation energy leaves out zero-point energy, which matters with so much hydrogen.", "An organic compound can lie far above the hull and still keep, since its bonds change only over high barriers.", "The groups are judged by their atoms' distances, and leave out bonds to metals.", "A label such as H1 counts that element's sites, in the structure's order.", "Our list of phases has no other structure of this formula, so none was compared.", "Pr is calculated as trivalent, with its 4f electrons held in the core, so their moment and levels are left out. Its PAW file is pslibrary's, regenerated with an added f projector that was set by agreement with VASP.", "Holding 4f in the core leaves false steps in formation energy from one lanthanide to the next. In our tests against measurement, and relative to La₂O₃, the sesquioxides in plain r²SCAN are bound too weakly by 0.4 eV for each Pr, 0.25 for Nd and 0.1 for Sm, and too strongly by up to 0.1 for Tb to Er and 0.2 for Tm. Gd's and Lu's, with 4f in the valence, are 0.15 and 0.2 too weak on that scale. The steps are smaller in alloys. The energy above the hull mostly cancels these steps. A frozen 4f shell overstates the lanthanides' contraction. In our r²SCAN tests against measured cells, insulators' volumes were typically 2% too large with Pr or Nd and 1 to 2% too small with Dy to Tm, against 0.5% too large with Y, La or Lu. Pr's filled 4f level can really lie above the anions' bands, and narrow the gap greatly. Pr₂O₃'s measured optical gap is 3.9 eV (quoted by Boust et al., arXiv:2110.00400), while in our test HSE06 gave 5.3 with Pr's 4f shell frozen.", "The gap in r²SCAN+rVV10 is usually too narrow, unless a real 4f level lies inside it."], "structure": {"cell": {"a": 7.393, "b": 10.087, "c": 10.25, "alpha": 85.45, "beta": 85.3, "gamma": 79.24}, "sites": [["Pr", "2i", 0.2345, 0.2421, 0.2549], ["H", "2i", 0.0231, 0.2585, 0.5351], ["H", "2i", 0.0744, 0.8001, 0.2543], ["H", "2i", 0.0697, 0.431, 0.6291], ["H", "2i", 0.089, 0.5356, 0.8491], ["H", "2i", 0.0932, 0.5199, 0.1185], ["H", "2i", 0.1029, 0.9778, 0.3788], ["H", "2i", 0.1203, 0.1409, 0.6839], ["H", "2i", 0.0964, 0.2308, 0.9804], ["H", "2i", 0.1336, 0.7782, 0.8621], ["H", "2i", 0.129, 0, 0.0681], ["H", "2i", 0.1878, 0.8127, 0.7144], ["H", "2i", 0.2184, 0.0227, 0.9032], ["H", "2i", 0.2606, 0.9939, 0.464], ["H", "2i", 0.274, 0.5825, 0.4973], ["H", "2i", 0.3592, 0.2468, 0.7298], ["H", "2i", 0.3751, 0.4095, 0.5263], ["H", "2i", 0.3941, 0.504, 0.2992], ["H", "2i", 0.4162, 0.1662, 0.6041], ["H", "2i", 0.4353, 0.3537, 0.0072], ["H", "2i", 0.4345, 0.8708, 0.0577], ["H", "2i", 0.4714, 0.5925, 0.8816], ["H", "2i", 0.513, 0.9638, 0.2273], ["C", "2i", 0.08, 0.4453, 0.5219], ["C", "2i", 0.2331, 0.0427, 0.0048], ["C", "2i", 0.267, 0.479, 0.4764], ["C", "2i", 0.4224, 0.9808, 0.0475], ["O", "2i", 0.0113, 0.8438, 0.3325], ["O", "2i", 0.0448, 0.4359, 0.1402], ["O", "2i", 0.0674, 0.3216, 0.4658], ["O", "2i", 0.0824, 0.8099, 0.7778], ["O", "2i", 0.1684, 0.0455, 0.4083], ["O", "2i", 0.2119, 0.1851, 0.0192], ["O", "2i", 0.2905, 0.4627, 0.3381], ["O", "2i", 0.3551, 0.1605, 0.6924], ["O", "2i", 0.4337, 0.0323, 0.1722], ["O", "2i", 0.4524, 0.3425, 0.1011], ["Cl", "2i", 0.1631, 0.7121, 0.0775], ["Cl", "2i", 0.3676, 0.4339, 0.8033], ["Cl", "2i", 0.4404, 0.8307, 0.5874]], "relaxed_in": "r²SCAN+rVV10", "before_relaxation": {"source": "a measured one from the Crystallography Open Database", "space_group": "P-1", "cell": {"a": 7.51, "b": 10.186, "c": 10.421, "alpha": 85.39, "beta": 84.29, "gamma": 78.69}, "sites": [["Pr", "2i", 0.2403, 0.2452, 0.2548], ["H", "2i", 0.042, 0.271, 0.522], ["H", "2i", 0.064, 0.783, 0.267], ["H", "2i", 0.0745, 0.4336, 0.6149], ["H", "2i", 0.078, 0.534, 0.827], ["H", "2i", 0.092, 0.515, 0.115], ["H", "2i", 0.093, 0.999, 0.382], ["H", "2i", 0.107, 0.117, 0.689], ["H", "2i", 0.117, 0.222, 0.997], ["H", "2i", 0.132, 0.753, 0.841], ["H", "2i", 0.1451, 0.0042, 0.0658], ["H", "2i", 0.179, 0.809, 0.706], ["H", "2i", 0.2251, 0.0271, 0.9219], ["H", "2i", 0.252, 0.995, 0.463], ["H", "2i", 0.2664, 0.574, 0.4886], ["H", "2i", 0.355, 0.245, 0.729], ["H", "2i", 0.3611, 0.4236, 0.5167], ["H", "2i", 0.383, 0.488, 0.306], ["H", "2i", 0.412, 0.169, 0.608], ["H", "2i", 0.422, 0.366, 0.013], ["H", "2i", 0.4356, 0.8852, 0.0609], ["H", "2i", 0.474, 0.596, 0.882], ["H", "2i", 0.496, 0.978, 0.216], ["C", "2i", 0.0824, 0.4472, 0.5205], ["C", "2i", 0.2361, 0.0429, 0.0111], ["C", "2i", 0.2647, 0.4818, 0.4727], ["C", "2i", 0.4233, 0.9829, 0.0487], ["O", "2i", 0.0144, 0.8428, 0.3309], ["O", "2i", 0.0475, 0.4376, 0.1477], ["O", "2i", 0.0732, 0.3228, 0.4646], ["O", "2i", 0.0772, 0.8042, 0.7678], ["O", "2i", 0.1781, 0.0465, 0.404], ["O", "2i", 0.2122, 0.1845, 0.0275], ["O", "2i", 0.29, 0.4634, 0.3372], ["O", "2i", 0.3585, 0.1599, 0.6943], ["O", "2i", 0.4376, 0.0366, 0.1696], ["O", "2i", 0.4485, 0.3461, 0.1012], ["Cl", "2i", 0.1573, 0.7147, 0.0703], ["Cl", "2i", 0.3687, 0.4343, 0.801], ["Cl", "2i", 0.4456, 0.8311, 0.5921]]}}, "values": {"formation_energy_eV_per_atom": -1.041, "energy_above_hull_meV_per_atom": 67, "band_gap_eV": 5.61, "gap_is_direct": false, "least_direct_gap_eV": 5.77, "density_g_per_cm3": 2.12, "volume_Å3_per_atom": 9.33, "magnetic_order_without_4f_moments": "none", "covalent_groups_of_non_metals_per_formula_unit": {"C4H10O4": 1, "H2O": 6}, "dimensions_of_bonding": 1, "is_polar": false, "nearest_neighbours_Å": {"H–O": 0.97, "H–C": 1.09, "H–Cl": 2.02, "Pr–O": 2.46}, "neighbours": {"Pr": "8 O at 2.46 to 2.56 Å and 1 Cl at 2.95 Å", "H1, H6 and H22": "1 O at 0.99 Å, facing 1 O at 1.65 to 1.73 Å (O–H···O 168 to 174°)", "H2, H4, H5, H8, H11, H15, H17, H18, H19 and H21": "1 O at 0.98 to 0.99 Å, facing 1 Cl at 2.02 to 2.24 Å (O–H···Cl 164 to 178°)", "H3, H10, H12, H14, H16 and H20": "1 C at 1.09 Å", "H7": "1 O at 0.98 Å, facing 1 O at 1.79 Å (O–H···O 164°)", "H9 and H13": "1 O at 0.97 to 0.98 Å, facing 1 Cl at 2.27 to 2.28 Å (O–H···Cl 163 to 166°)", "C1 and C4": "1 H at 1.09 Å, 1 O at 1.43 to 1.44 Å and 2 C at 1.51 to 1.53 Å", "C2 and C3": "2 H at 1.09 Å (109° apart), 1 O at 1.43 Å and 1 C at 1.51 Å (O–C–C 106 to 107°)", "O1 and O8": "2 H at 0.98 to 0.99 Å (104 to 106° apart)", "O2, O4, O5 and O10": "2 H at 0.97 to 0.99 Å (105 to 106° apart) and 1 Pr at 2.46 to 2.55 Å", "O3, O6, O7 and O9": "1 H at 0.98 to 0.99 Å, 1 C at 1.43 to 1.44 Å and 1 Pr at 2.51 to 2.56 Å", "Cl1": "1 H at 2.02 Å", "Cl2": "4 H (1 at 2.10, 1 at 2.13 and 2 at 2.15 Å)", "Cl3": "3 H (1 at 2.15, 1 at 2.22 and 1 at 2.28 Å) (bonded to other atoms) and 1 Pr at 2.95 Å"}, "lowest_mixture_of_other_formulas": [{"formula": "PrCl3·6H2O", "space_group": "P2/c", "share_of_atoms": 0.55, "formation_energy_eV_per_atom": -1.404, "structure_is_by_analogy": true}, {"formula": "H2O", "space_group": "R-3", "share_of_atoms": 0.3, "formation_energy_eV_per_atom": -1.067, "structure_is_from": "the Materials Project"}, {"formula": "C", "share_of_atoms": 0.087}, {"formula": "CH4", "space_group": "I-43m", "share_of_atoms": 0.062, "formation_energy_eV_per_atom": -0.258, "structure_is_from": "the Materials Project"}], "energy_above_that_mixture_meV_per_atom": 67}, "measured": ["Measured at an unlisted temperature: a = 7.510 Å, b = 10.186 Å, c = 10.421 Å, α = 85.39°, β = 84.29° and γ = 78.69° (Inorganic Chemistry, 2003; COD 4314212). The relaxed volume is 3.8% smaller. In the measured cell, the relaxed fractional coordinates put every atom but H within 0.14 Å of its measured place, and every H within 0.36 Å. A measured place of H is often rough, above all where it was found with X-rays, which hardly see H and put it too near the atom that it is bonded to.", "Measured: volume 9.70 Å³/atom (293 K, diffraction)."], "notes_on_the_results": {"notes": ["DFT reaches this structure both by itself and after a learned potential has taken the relaxation's first steps. No distortion of lower symmetry was looked for, except any that an order of spins or orbitals brings, so the crystal may be unstable against one.", "The strongest bonds, judged by their lengths, form chains, separate H₂O groups and single Cl atoms, and the shortest contact between those is H–O at 1.65 Å. Between atoms other than H it is O–O at 2.63 Å.", "The formation energy is relative to double hcp Pr, H₂ molecules, graphite, O₂ molecules and Cl₂ molecules.", "No moments survive from a start with parallel spins.", "The band gap is indirect, from the zone-boundary point k = (0.5, 0, 0) to Γ. The least direct gap lies at Γ. Here k is in the reciprocal axes of the conventional cell."]}, "run_times": {"relaxation_and_ground_state": ["The learned potential PET-OMat, first guess at the structure, which DFT may not use (80 atoms): 45 s on 4 vCPUs (AMD EPYC).", "Our DFT code, r²SCAN+rVV10 single point, 2 runs (80 atoms, 12 k-points, spin-polarised): 18 s each on 16 vCPUs (AMD EPYC).", "Our DFT code, r²SCAN+rVV10 relaxation, 3 runs (80 atoms): from 31 s (12 k-points, 8 steps) to 36 s (60 k-points, 2 steps) on 16 vCPUs (AMD EPYC), summing to 1.7 min.", "Our DFT code, r²SCAN+rVV10 single point with band energies, 2 runs (80 atoms, 12 k-points): 24 s (bands at 29 k-points) and 44 s (bands at 86 k-points) on 16 vCPUs (AMD EPYC).", "Together these used 58 vCPU-minutes."]}}